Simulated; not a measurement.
{"formula": "SrGa2Te4", "space_group": "I422", "property": "Bader charges", "method": {"name": "r²SCAN+rVV10, with Bader's analysis of the density", "program": "our DFT code", "known_error": "In our tests on over 100 crystals, our DFT code's and VASP's mean charges of an element differed by 0.01 e in the median, and by about 0.3 e at most, in perchlorates, where our DFT code's match a calculation with all the electrons."}, "notes": ["A Bader charge is not an oxidation state: in a salt it's usually smaller, and in an alloy it also counts how the atoms share the space.", "Our own script averages the atoms' charges, and gives any maximum of the density on a bond between two like atoms of a non-metal or metalloid to those atoms.", "The values leave out spin–orbit coupling.", "The remaining notes are on the crystal's structure and ground state.", "Without spin–orbit coupling, a narrow gap in r²SCAN+rVV10 of a compound of Sb, Te, Hg or Tl can be too wide as well as too narrow.", "With spin–orbit coupling a gap in r²SCAN+rVV10 is usually too narrow, so it needn't be nearer the real one than the gap without."], "caution": "The crystal's structure or ground state is in some doubt; see the notes after the results.", "structure": {"cell": {"a": 8.256, "c": 6.685}, "sites": [["Sr", "2a", 0, 0, 0], ["Ga", "4c", 0, 0.5, 0], ["Te", "8j", 0.1747, 0.6747, 0.25]], "relaxed_in": "r²SCAN+rVV10", "starting_structure": "a calculated one from the Materials Project"}, "values": {"mean_charges_e": {"Sr": 1.52, "Ga": 0.7, "Te": -0.73}, "mean_basin_volumes_Å3": {"Sr": 21.3, "Ga": 16.5, "Te": 42.7}}, "ground_state": {"method": "r²SCAN+rVV10", "program": "our DFT code", "energy_above_hull_meV_per_atom": 11, "magnetic_order": "none"}, "notes_on_the_results": {"notes": ["The remaining notes are on the crystal's structure and ground state.", "The crystal lies 11 meV per atom above another structure of this formula, a measured one (COD 1536651) in space group Cccm."]}, "run_times": {"this_property": ["Our DFT code, r²SCAN+rVV10 single point with Bader charges (7 atoms, 192 k-points): 22 s on 4 vCPUs (AMD EPYC)."]}}